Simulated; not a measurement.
{"formula": "CdCN3H6I3", "space_group": "Cc", "property": "effective masses", "method": {"name": "r²SCAN+rVV10 without spin–orbit coupling or phonons, as the bare bands' conductivity masses, averaged over each edge's carriers at 300 K", "program": "The DFT code and BoltzTraP2 26.3.1", "known_error": "In our tests against HSE06 with spin–orbit coupling, r²SCAN's mean masses were 8% off for the electrons of 12 semiconductors and 13% off for the holes of nine, which were mostly too light."}, "notes": ["A carrier's mass is the harmonic mean over directions.", "The distance to the next band is the least at one k-point, among the states within 0.1 eV of the edge.", "Spin–orbit coupling on its heavy atoms can change the masses markedly.", "Coordinates of k are in the reciprocal axes of the conventional cell.", "The remaining notes are on the crystal's structure and ground state.", "The gap in r²SCAN+rVV10 is typically 20 to 30% too narrow, by our tests.", "With spin–orbit coupling a gap in r²SCAN+rVV10 is usually too narrow, so it needn't be nearer the real one than the gap without."], "values": {"electron_mass_mₑ": 0.42, "electron_masses_by_direction_mₑ": {"along b": 0.32, "at 4° from the normal to the bc plane": 0.36, "at 4° from c": 0.76}, "electron_density_of_states_mass_mₑ": 0.43, "effective_density_of_conduction_states_at_300_K_per_cm3": 7e+18, "conduction_bottom_at": "Γ", "distance_to_the_next_conduction_band_eV": 0.26, "hole_mass_mₑ": 2.6, "hole_masses_by_direction_mₑ": {"at 3° from c": 1.2, "at 3° from the normal to the bc plane": 4.0, "along b": 14}, "hole_density_of_states_mass_mₑ": 5.9, "effective_density_of_valence_states_at_300_K_per_cm3": 3.6e+20, "valence_top_at": "zone-boundary point k = (0.5, 0.5, 0)", "distance_to_the_next_valence_band_eV": 0.06}, "structure": {"cell": {"a": 8.247, "b": 16.188, "c": 8.092, "beta": 106.2}, "sites": [["Cd", "4a", 0, 0.0463, 0], ["C", "4a", 0.0376, 0.3182, 0.5825], ["N", "4a", 0.0177, 0.355, 0.431], ["N", "4a", 0.0175, 0.3611, 0.7153], ["N", "4a", 0.082, 0.2391, 0.6022], ["H", "4a", 0.0162, 0.331, 0.8244], ["H", "4a", 0.0224, 0.3215, 0.327], ["H", "4a", 0.0939, 0.2109, 0.7161], ["H", "4a", 0.11, 0.2065, 0.5075], ["H", "4a", 0.4624, 0.0825, 0.1946], ["H", "4a", 0.4701, 0.0871, 0.9118], ["I", "4a", 0.0559, 0.2121, 0.0782], ["I", "4a", 0.2828, 0.0477, 0.5056], ["I", "4a", 0.295, 0.4504, 0.1498]], "relaxed_in": "r²SCAN+rVV10", "starting_structure": "a calculated one from the Materials Project"}, "ground_state": {"method": "r²SCAN+rVV10", "program": "dft", "energy_above_hull_meV_per_atom": 14, "magnetic_order": "none"}, "notes_on_the_results": {"notes": ["The valence band comes within 0.02 eV of its top at Γ too."]}, "run_times": {"this_property": ["r²SCAN+rVV10 single point with band energies, 6 runs (28 atoms, 3×3×3 k-mesh): from 16 s (bands at 39 k-points) to 81 s (bands at 320 k-points) on 16 vCPUs (AMD EPYC), summing to 4.9 min.", "BoltzTraP2, band interpolation and Boltzmann transport (28 atoms, 8 bands, 600 irreducible k-points): 30 s on 4 vCPUs (AMD EPYC).", "Together these used 80 vCPU-minutes."]}}